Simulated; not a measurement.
{"material": "amorphous C₄₆N₃₀Si₂₄ at 2.791 g/cm³", "nominal_atomic_percent": {"C": 46.0, "N": 30.0, "Si": 24.0}, "how_its_cells_were_made": "Learned potentials (NEPs) cooled 6 melts of about 100 atoms (starting temperature 4300 to 5000 K) at 9.4 to 38 K/ps, at the stated density. Of several coolings of each, the amorphous one of lowest energy was annealed by the learned potential PET-MAD. The amorphous ones were 5 from NEP89. VASP, in r²SCAN+rVV10 without spin, then relaxed each glass's atoms at 0 K. Springs hindered gas molecules from forming while it was hot. The density is an input. So fast a quench leaves far more dangling bonds than a real film has, and the composition may really crystallise or unmix.", "remarks": ["Some of these results are doubtful; see the notes after them."], "cell": "Number 4 of 5. One cell's values scatter about the glass's.", "atoms_in_the_cell": {"C": 46, "N": 30, "Si": 24}, "structure": {"method": "A learned potential's quench, last relaxed in r²SCAN+rVV10 by our DFT code.", "cubic_cell_side_angstrom": 9.932, "positions_angstrom": {"C": [[1.27, 0.03, 2.91], [2.6, 6.42, 5.39], [7.94, 9.91, 5.46], [3.62, 0.23, 7.27], [5.16, 6.26, 8.05], [3.03, 0.12, 4.54], [1.58, 7.21, 5.23], [8.92, 1.07, 1.41], [8.35, 7.45, 1.7], [6.0, 7.84, 4.68], [0.59, 1.09, 3.6], [9.5, 2.35, 0.78], [4.14, 7.5, 0.44], [7.42, 6.69, 7.65], [3.15, 7.89, 1.43], [6.06, 8.49, 1.89], [6.98, 7.61, 8.53], [9.41, 9.58, 1.24], [1.1, 1.59, 4.81], [0.82, 7.69, 2.11], [4.89, 8.47, 9.53], [7.14, 7.56, 3.9], [2.6, 9.66, 3.24], [5.44, 7.79, 8.28], [7.5, 8.58, 9.53], [7.17, 7.88, 2.53], [4.58, 6.24, 0.38], [5.21, 8.34, 6.89], [0.11, 2.86, 1.93], [9.51, 5.55, 2.71], [8.76, 6.22, 7.28], [0.55, 9.15, 1.96], [4.43, 9.4, 6.4], [2.5, 0.9, 6.81], [4.93, 8.84, 2.71], [9.61, 6.98, 2.37], [6.22, 6.22, 6.85], [5.04, 8.71, 4.13], [6.16, 8.93, 0.41], [3.51, 8.92, 2.36], [5.8, 7.45, 6.04], [2.04, 7.04, 1.77], [8.72, 8.35, 0.51], [9.43, 1.76, 2.81], [2.2, 0.88, 5.41], [4.18, 9.41, 5.02]], "N": [[6.06, 2.57, 3.39], [9.02, 5.12, 9.9], [9.58, 4.32, 5.3], [5.49, 5.75, 9.38], [2.14, 5.63, 1.65], [2.13, 0.08, 9.57], [4.57, 4.26, 5.48], [9.61, 3.36, 7.94], [7.57, 0.56, 4.51], [8.27, 7.07, 4.59], [4.49, 5.1, 3.08], [4.6, 1.21, 0.03], [3.88, 5.68, 7.71], [4.72, 3.02, 7.98], [0.67, 8.01, 5.38], [6.91, 1.03, 8.38], [7.17, 3.53, 6.64], [2.02, 4.09, 3.86], [7.44, 1.16, 1.49], [4.38, 3.71, 0.74], [7.06, 3.35, 9.33], [2.12, 2.74, 9.12], [1.34, 5.54, 8.36], [9.79, 7.78, 9.58], [8.28, 9.19, 6.47], [2.16, 3.72, 6.6], [9.9, 0.31, 8.39], [6.79, 4.75, 1.65], [2.03, 8.02, 7.89], [7.01, 4.91, 4.31]], "Si": [[3.81, 5.1, 1.53], [1.04, 8.84, 8.89], [3.84, 2.66, 9.48], [8.74, 4.3, 6.79], [6.02, 4.19, 3.11], [8.63, 5.37, 4.27], [9.06, 7.61, 5.99], [6.21, 4.68, 5.78], [5.97, 4.31, 0.23], [9.79, 6.23, 8.83], [8.78, 3.47, 9.47], [3.77, 9.86, 9.11], [1.17, 3.42, 5.19], [3.82, 4.08, 6.97], [3.42, 5.03, 4.41], [6.28, 0.83, 0.2], [8.23, 9.9, 8.19], [1.34, 3.88, 8.1], [1.48, 1.21, 8.42], [7.42, 1.72, 3.12], [2.44, 6.53, 7.4], [8.22, 5.58, 1.39], [6.42, 2.64, 7.91], [1.04, 4.48, 2.49]]}}, "density": {"method": "It's an input.", "g_per_cm3": 2.79}, "pressure": {"method": "The static pressure at that density, in r²SCAN+rVV10 by our DFT code.", "known_error": "It was within 1.5 GPa of VASP's in 19 films. It depends on the quench, and isn't a prediction of a deposited film's stress.", "gpa": 3.2}, "thermal_conductivity": {"method": "Calculated by the harmonic theory of Allen and Feldman, in r²SCAN+rVV10 without spin, by our plane-wave PAW DFT code. That relaxed the cell's atoms again at its volume, to 0.003 eV/Å, and found its force constants by perturbation theory, at 500 eV and the k-point (¼, ¼, ¼). They were interpolated to 4×4×4 wavevectors, with the long-ranged forces of the Born charges. A mode's diffusivity sums its couplings to the others by the heat flux, and we gave that sum's delta function a Gaussian's standard deviation of 2.2 meV, which is four spacings of the lower half of the modes. The modes have Bose–Einstein statistics, and the structure is frozen at every temperature. Anharmonicity, the long free paths of sound waves, any electrons' heat and a film's interfaces are left out.", "known_error": "It failed its check, and can read far too low. For 17 films of silicon nitride, silicon and carbon at room temperature, it gave a median 0.7 of the measured value, and 0.4 to 1.0 for eight in ten. It told them apart no better than one constant does. Hydrogenated silicon came out at a third of the measured value, and a bulk diamond-like carbon at under a tenth. Three carbon films read 0.8 to 1.5 at room temperature, and 0.4 to 0.9 at 100 K.", "cautions": ["Some of these results are doubtful; see the notes after them."], "at_300_k_w_per_m_k": 1.45, "along_x_y_and_z_at_300_k_w_per_m_k": [1.7, 1.13, 1.51], "by_temperature_w_per_m_k": {"100 K": 0.456, "150 K": 0.782, "200 K": 1.06, "250 K": 1.28, "300 K": 1.45, "400 K": 1.69, "500 K": 1.83, "600 K": 1.93}, "notes_on_the_results": {"cautions": ["In this cell, halving or doubling the Gaussian changes the value at 100 K by 18%."]}}, "dielectric_response": {"method": "Perturbation theory in r²SCAN+rVV10 by our DFT code, on a shifted 2×2×2 mesh, with the ions' part from the harmonic modes at Γ. One soft mode can dominate that part in a cell.", "known_error": "These weren't checked against measurements, and defect levels in a quenched cell's gap can inflate them. In 16 cells the electronic constant was a median 7% above that of a method in VASP, and the static one 11%.", "electronic_dielectric_constant": 6.22, "static_dielectric_constant": 9.4, "mean_born_charges_e": {"C": -0.12, "N": -2.51, "Si": 3.37}}, "notes_on_the_results": {"remarks": ["1 of the 6 melts ended with crystallites or stacked layers, and is left out."]}, "run_times": ["r²SCAN+rVV10 relaxation, perturbation theory with a field and Allen–Feldman sums in our DFT code (100 atoms): 532 s on 16 vCPUs (AMD EPYC)."]}